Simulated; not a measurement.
{"formula": "Ga2SbP", "space_group": "I-42d", "property": "point defect", "of": {"defect": "O on P's site"}, "method": {"name": "HSE06 supercell at one k-point, with the atoms held where r²SCAN left them after a search in PBEsol, and corrected for its size", "program": "VASP 6.6.1, with our DFT code for the band gap and the permittivities, and pydefect 0.10.1 for the correction"}, "notes": ["Only the nearest neighbours are listed, so longer bonds may be left out.", "The remaining notes are on the crystal's structure and ground state.", "The gap in r²SCAN is typically 20 to 30% too narrow, by our tests.", "With spin–orbit coupling a gap in r²SCAN is usually too narrow, so it needn't be nearer the real one than the gap without."], "values": {"host_band_gap_eV": 1.6, "stable_charges": [1, -1], "transition_levels": [{"charges": "+1/-1", "above_valence_band_eV": 0.76, "below_conduction_band_eV": 0.84}]}, "structure": {"cell": {"a": 5.795, "c": 11.494}, "sites": [["Ga", "8d", 0.2872, 0.25, 0.125], ["Sb", "4a", 0, 0, 0], ["P", "4b", 0, 0, 0.5]], "relaxed_in": "r²SCAN", "starting_structure": "a calculated one from the Alexandria database"}, "ground_state": {"method": "r²SCAN", "program": "our DFT code", "energy_above_hull_meV_per_atom": 37, "magnetic_order": "none"}, "notes_on_the_results": {"notes": ["Charges from +1 to −3 were calculated, in a supercell of 48 atoms whose images lie 10.8 Å apart. There, at one mean-value k-point, away from Γ, VASP relaxed 20 defect structures with PBEsol, and then, with r²SCAN, the best at each charge that the defect held. A relaxation stops, often at its first step in the second functional, once it is predicted to gain under 4 meV more in the first or 8 meV in the second, and that gain is counted. One that runs out of steps may have up to 50 meV left. The size correction (after Kumagai and Oba) uses a static permittivity of 14.0.", "VASP then ran HSE06 on five of the defect's structures and on the perfect cell, with the atoms held. Those are the states that were stable in r²SCAN or might become so, and the hybrid hasn't tested any other charge. The valence-band top is the perfect cell's highest level, moved by r²SCAN's step from its k-point to the true top, and the gap of 1.6 eV is HSE06's by our DFT code. These values leave out spin–orbit coupling, which narrows the ground state's gap by 0.10 eV.", "As the Fermi level rises through the gap, the defect's charge goes from +1 to −1. (+1/−1) lies 0.76 eV above the valence-band top and 0.84 eV below the conduction-band bottom. It takes more than one electron at once (negative U), and there the charge 0 lies 0.31 eV higher.", "Counting from the valence-band top, the study from r²SCAN's energies, in the same gap, has (+1/−1) at 0.63 eV.", "At a charge of +1, it has 3 Ga at 2.02 Å, where P had 4 Ga at 2.38 Å (of which 1 Ga is now 3.24 Å away), and lies 0.4 Å off the site. At a charge of −1, it has 3 Ga at 1.92 to 2.12 Å, where P had 4 Ga at 2.38 Å (of which 1 Ga is now 3.12 Å away), and lies 0.8 Å off the site, and one Ga atom has moved 0.9 Å towards the defect's site."], "on_the_method": {"known_error": "Twenty donors' levels were 0.13 eV from measured ones on average, but the eight deeper than 0.1 eV were 0.3 off and the worst 1.2."}}, "run_times": {"this_property": ["Our DFT code, r²SCAN single point (8 atoms, 75 k-points): 10 s on 4 vCPUs (Intel Xeon Platinum 8259CL).", "Our DFT code, HSE06 single point with band energies (8 atoms, 75 k-points, bands at 3 k-points): 62 s on 16 vCPUs (Intel Xeon).", "Our DFT code, r²SCAN single point with band energies (8 atoms, 5×5×5 k-mesh, bands at 4 k-points): 13 s on 4 vCPUs (Intel Xeon Platinum 8259CL).", "Our DFT code, r²SCAN DFPT Γ-point phonons, permittivity and Born charges with their ground state (8 atoms, 147 k-points, 9×9×9 k-mesh for the density and further k-points of its own for the field's response): 66 s on 16 vCPUs (AMD EPYC).", "pydefect, finite-size charge corrections, 24 runs: 2 to 3 s each on 4 vCPUs (Intel Xeon), summing to 58 s.", "Its runs, timed or not, include those on the perfect crystal, and the semilocal search for the defect's structures."]}}